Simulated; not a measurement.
{"formula": "Ag4BrCl6", "space_group": "Cm", "property": "band gap", "method": {"name": "HSE06, without phonons or spin–orbit coupling", "program": "dft", "known_error": "We have no test on such magnets, and in our tests on 44 magnetic insulators of 3d metals HSE06 missed the measured gap by 0.7 eV on average."}, "notes": ["Whether the gap is direct is judged in the zone of the magnetic cell, which is twice as large as the crystal's primitive cell and folds its bands.", "The remaining notes are on the crystal's structure and ground state.", "Without a U, r²SCAN+rVV10 can turn an insulating oxide or halide with moments into a metal.", "r²SCAN+rVV10 can give a metal moments that are too large, or that the real one lacks, and can choose the wrong order."], "structure": {"cell": {"a": 10.656, "b": 8.648, "c": 7.939, "beta": 130.77}, "sites": [["Ag", "2a", 0, 0, 0], ["Ag", "2a", 0.2805, 0, 0.9416], ["Ag", "4b", 0.0234, 0.2682, 0.44], ["Br", "2a", 0.89, 0, 0.2731], ["Cl", "2a", 0.2936, 0, 0.3369], ["Cl", "2a", 0.714, 0, 0.6398], ["Cl", "4b", 0.0005, 0.3053, 0.1132], ["Cl", "4b", 0.0668, 0.2033, 0.7766]], "relaxed_in": "r²SCAN+rVV10", "starting_structure": "a calculated one from the Alexandria database"}, "values": {"band_gap_eV": 0.35, "gap_type": "indirect", "least_direct_gap_eV": 0.57, "sizes_of_the_largest_moments_within_atomic_spheres_μB": {"Ag": 0.38, "Br": 0.28, "Cl": 0.24}}, "ground_state": {"method": "r²SCAN+rVV10", "program": "dft", "energy_above_hull_meV_per_atom": 80, "band_gap_eV": 0.0, "magnetic_order": "antiferromagnetic"}, "run_times": {"this_property": ["HSE06 single point with band energies, 2 runs (22 atoms, 36 k-points, spin-polarised): 2.8 min (bands at 7 k-points) and 3.2 min (bands at 9 k-points) on 32 vCPUs (Intel Xeon).", "PBEsol+U single point (22 atoms, 9 k-points, spin-polarised): 23 s on 4 vCPUs (Intel Xeon).", "HSE06 single point (22 atoms, 36 k-points, spin-polarised): 90 s on 32 vCPUs (Intel Xeon).", "Together these used 4.0 vCPU-hours."]}}